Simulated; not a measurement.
{"formula": "In6S7", "space_group": "P2_1/m", "property": "relaxed structure and ground state", "method": {"name": "optB86b-vdW", "program": "VASP 6.6.1", "in_general": "The crystal is relaxed with density functional theory in VASP, a plane-wave PAW code, using optB86b-vdW, a nonlocal van der Waals functional, with spin. DFT starts from a learned potential's guess (PET-MAD or PET-OMat) where that lies near the starting structure, and from the starting structure too where the guess goes far. A few collinear magnetic orders are tried wherever a moment survives, and the relaxation keeps the starting symmetry unless such an order lowers it. All this is at 0 K, for perfectly ordered crystals, without zero-point energy, spin–orbit coupling or a Hubbard U. VASP gives the energies, forces and stresses, and our own optimiser moves the atoms and the cell, with the stress corrected for the finite cutoff."}, "values": {"volume_Å3_per_atom": 23.15, "density_g_per_cm3": 5.04, "formation_energy_eV_per_atom": -0.585, "band_gap_eV": 0.13, "least_direct_gap_eV": 0.13, "magnetic_order": "none"}, "structure": {"cell": {"a": 9.144, "b": 3.907, "c": 17.206, "beta": 101.78}, "sites": [["In", "2e", 0.022, 0.25, 0.1049], ["In", "2e", 0.0619, 0.25, 0.6197], ["In", "2e", 0.3263, 0.25, 0.9681], ["In", "2e", 0.4633, 0.25, 0.7734], ["In", "2e", 0.6459, 0.25, 0.4539], ["In", "2e", 0.8155, 0.25, 0.691], ["S", "2e", 0.1164, 0.25, 0.8434], ["S", "2e", 0.1632, 0.25, 0.4919], ["S", "2e", 0.2481, 0.25, 0.225], ["S", "2e", 0.5363, 0.25, 0.0912], ["S", "2e", 0.5545, 0.25, 0.5912], ["S", "2e", 0.7586, 0.25, 0.3251], ["S", "2e", 0.8312, 0.25, 0.9684]], "relaxed_in": "optB86b-vdW", "starting_structure": "a measured one from the Crystallography Open Database", "before_relaxation": {"space_group": "P2_1/m", "cell": {"a": 9.09, "b": 3.887, "c": 17.192, "beta": 101.95}, "sites": [["In", "2e", 0.0213, 0.25, 0.1044], ["In", "2e", 0.0662, 0.25, 0.6214], ["In", "2e", 0.3281, 0.25, 0.9682], ["In", "2e", 0.4704, 0.25, 0.7747], ["In", "2e", 0.6447, 0.25, 0.4535], ["In", "2e", 0.8181, 0.25, 0.6889], ["S", "2e", 0.1174, 0.25, 0.8461], ["S", "2e", 0.1654, 0.25, 0.4947], ["S", "2e", 0.2403, 0.25, 0.2283], ["S", "2e", 0.5359, 0.25, 0.0895], ["S", "2e", 0.5562, 0.25, 0.5906], ["S", "2e", 0.7563, 0.25, 0.3257], ["S", "2e", 0.8311, 0.25, 0.9675]]}}, "measured": ["Measured at an unlisted temperature: a = 9.090 Å, b = 3.887 Å, c = 17.192 Å and β = 101.95° (Hogg and Duffin, Acta Crystallographica 23, 111, 1967; COD 2310405). The relaxed volume is 1.3% larger. In the measured cell, the relaxed fractional coordinates put every atom within 0.10 Å of its measured place."], "notes_on_the_results": {"notes": ["Relaxed In₆S₇: space group P2_1/m, 26 atoms in the primitive cell, 23.15 Å³ per atom, 5.04 g/cm³", "Neighbours: In1, In3 and In5 have 6 S at 2.55 to 2.81 Å [InS₆ octahedron, angles 84 to 98°]. In2 has 5 S (1 at 2.55, 2 at 2.60 and 2 at 3.18 Å) and 1 In at 2.78 Å [1 more S at 3.78 Å]. In4 has 8 S at 3.04 to 3.62 Å [1 more S at 4.24 Å]. In6 has 3 S (2 at 2.57 and 1 at 2.64 Å) and 1 In at 2.78 Å [InS₃, with angles of 95 and 99°]. S1 has 5 In (3 at 2.57 to 2.58 and 2 at 3.39 to 3.62 Å). S2 and S3 have 5 In (3 at 2.55 to 2.66 and 2 at 3.18 to 3.28 Å). S4 and S6 have 5 In (3 at 2.55 to 2.64 and 2 at 3.04 to 3.07 Å). S5 has 5 In (4 at 2.64 to 2.68 and 1 at 3.40 Å). S7 has 5 In (1 at 2.62, 2 at 2.78 and 2 at 2.81 Å).", "Formation energy: −0.585 eV per atom, from tetragonal In (space group I4/mmm) and orthorhombic S₈ (space group Fddd).", "Magnetism: no moments survive from a start with parallel spins.", "Band gap (optB86b-vdW): 0.13 eV, direct, at the zone-boundary point k = (0, 0, 0.5). Here k is in the reciprocal axes of the conventional cell."]}, "run_times": {"this_calculation": ["The learned potential PET-MAD, first guess at the structure, which DFT may not use (26 atoms): 12 s on 4 vCPUs (Intel Xeon).", "VASP, optB86b-vdW single point (26 atoms, 8 k-points, spin-polarised, light settings): 3.2 min on 32 vCPUs (AMD EPYC).", "The learned potential PET-OMat, finite-difference Hessian to precondition DFT's relaxation, 2 runs (26 atoms): 12 to 19 s each on 4 vCPUs (AMD EPYC).", "VASP, optB86b-vdW relaxation, 2 runs (26 atoms): 11 min (36 k-points, 3 steps) and 11 min (16 k-points, 5 steps) on 32 vCPUs (AMD EPYC).", "VASP, optB86b-vdW single point with band energies (26 atoms, 36 k-points, bands at 99 k-points): 18 min on 32 vCPUs (AMD EPYC).", "Together these used 23 vCPU-hours."]}}